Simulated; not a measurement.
{"formula": "V4Ir5Al", "space_group": "P4/mmm", "property": "altermagnetism and spin splitting", "method": {"name": "r²SCAN", "program": "dft", "known_error": "Its classing of a given order agreed with a second analysis for all 137 antiferromagnets in our tests, so it is as sure as the calculated order and structure."}, "notes": ["The values leave out spin–orbit coupling.", "The remaining notes are on the crystal's structure and ground state.", "r²SCAN can give a metal moments that are too large, or that the real one lacks, and can choose the wrong order."], "caution": "The crystal's structure or ground state is in some doubt; see the notes after the results.", "values": {"is_altermagnet": false, "largest_spin_moment_within_a_sphere_μB": 0.76}, "structure": {"cell": {"a": 2.787, "c": 17.642}, "sites": [["V", "2g", 0, 0, 0.1015], ["V", "2g", 0, 0, 0.3053], ["Ir", "1c", 0.5, 0.5, 0], ["Ir", "2h", 0.5, 0.5, 0.2023], ["Ir", "2h", 0.5, 0.5, 0.4045], ["Al", "1b", 0, 0, 0.5]], "relaxed_in": "r²SCAN", "starting_structure": "a calculated one from the Alexandria database"}, "ground_state": {"method": "r²SCAN", "program": "dft", "energy_above_hull_meV_per_atom": 36, "magnetic_order": "antiferromagnetic"}, "notes_on_the_results": {"notes": ["In the calculated order, spins are opposed in half of the V1–V1 pairs at 2.79 Å and in half of the V2–V2 pairs at 2.79 Å. An element's sites are numbered as they come in the structure. The real crystal's pattern can be another.", "It isn't an altermagnet, since a translation takes one spin's atoms to the other's, which makes the two spins' bands the same at every k-point. None of the orders that were searched is one.", "The remaining notes are on the crystal's structure and ground state.", "In its magnetic order, a distortion shifts atoms by up to 0.02 Å, which is averaged out in the structure that is given."]}}